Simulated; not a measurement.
{"formula": "Cs2CoSiO4", "space_group": "Cmc2_1", "property": "shifts of the vibrations at Γ with pressure", "method": {"name": "harmonic modes at Γ, from force constants by displacements in r²SCAN+U, in cells with 2% less and more volume, with the shape and atoms relaxed, in the same magnetic order", "program": "The DFT code, with our own scripts for the modes and their slopes", "known_error": "We haven't tested a magnet's slopes against measurement, but in 14 insulators without moments, half of 62 measured slopes, all under 10 cm⁻¹ per GPa, were met within 0.4."}, "notes": ["A Grüneisen parameter is −d ln ν/d ln V, and a slope is that times the frequency over the bulk modulus, both at zero pressure and 0 K.", "Under 50 cm⁻¹ neither a Grüneisen parameter nor a slope counts as a value, since a small error in the forces can change them much.", "In our tests, two codes' Grüneisen parameters differed by up to 0.15 for lines above 170 cm⁻¹, and mostly by up to 0.4 for those from 90 to 150, and none under 90 was compared. For a line near 90 cm⁻¹ that pressure softens fast, they were −5.9 and −4.4.", "Polar modes are taken at their transverse frequencies.", "The magnetic order lowers the symmetry, and so splits some lines. Their means are given.", "The remaining notes are on the crystal's structure and ground state.", "In our tests on oxides, the gap in r²SCAN with a U missed measured ones by 0.5 eV on average, and was about as often too wide as too narrow.", "r²SCAN+U can choose the wrong magnetic order, or give one to a crystal that really has none."], "values": {"highest_mode_slope_cm-1_per_GPa": 5.7, "highest_mode_gruneisen_parameter": 0.22, "least_gruneisen_parameter_of_modes_from_50_cm-1": 0.1, "modes": [{"frequency_cm-1": 49, "symmetry": "A2", "allowed_in": "Raman", "gruneisen_parameter": null, "slope_cm-1_per_GPa": null, "kinetic_energy_and_motion": "Cs 81%"}, {"frequency_cm-1": 52, "symmetry": "A1", "allowed_in": "Raman and infrared", "gruneisen_parameter": 3.1, "slope_cm-1_per_GPa": 4.2, "kinetic_energy_and_motion": "Cs 98%"}, {"frequency_cm-1": 57, "symmetry": "B2", "allowed_in": "Raman and infrared", "gruneisen_parameter": 2.4, "slope_cm-1_per_GPa": 3.7, "kinetic_energy_and_motion": "Cs 100%"}, {"frequency_cm-1": 61, "symmetry": "A1", "allowed_in": "Raman and infrared", "gruneisen_parameter": 2.5, "slope_cm-1_per_GPa": 4.1, "kinetic_energy_and_motion": "Cs 98%"}, {"frequency_cm-1": 68, "symmetry": "A2", "allowed_in": "Raman", "gruneisen_parameter": 1.2, "slope_cm-1_per_GPa": 2.1, "kinetic_energy_and_motion": "Cs 53%, O 23%, Co 18%"}, {"frequency_cm-1": 74, "symmetry": "B2", "allowed_in": "Raman and infrared", "gruneisen_parameter": 2.8, "slope_cm-1_per_GPa": 5.5, "kinetic_energy_and_motion": "Cs 83%"}, {"frequency_cm-1": 76, "symmetry": "A1", "allowed_in": "Raman and infrared", "gruneisen_parameter": 2.2, "slope_cm-1_per_GPa": 4.4, "kinetic_energy_and_motion": "Cs 96%"}, {"frequency_cm-1": 80, "symmetry": "B2", "allowed_in": "Raman and infrared", "gruneisen_parameter": 2.0, "slope_cm-1_per_GPa": 4.2, "kinetic_energy_and_motion": "Cs 98%"}, {"frequency_cm-1": 86, "symmetry": "B1", "allowed_in": "Raman and infrared", "gruneisen_parameter": 1.4, "slope_cm-1_per_GPa": 3.1, "kinetic_energy_and_motion": "Cs 85%"}, {"frequency_cm-1": 90, "symmetry": "B2", "allowed_in": "Raman and infrared", "gruneisen_parameter": 3.4, "slope_cm-1_per_GPa": 8.0, "kinetic_energy_and_motion": "Cs 50%, O 27%"}, {"frequency_cm-1": 90, "symmetry": "A2", "allowed_in": "Raman", "gruneisen_parameter": 1.8, "slope_cm-1_per_GPa": 4.3, "kinetic_energy_and_motion": "Cs 48%, O 33%"}, {"frequency_cm-1": 91, "symmetry": "A1", "allowed_in": "Raman and infrared", "gruneisen_parameter": 2.9, "slope_cm-1_per_GPa": 6.9, "kinetic_energy_and_motion": "Cs 35%, O 28%, Co 25%"}, {"frequency_cm-1": 92, "symmetry": "B1", "allowed_in": "Raman and infrared", "gruneisen_parameter": 1.5, "slope_cm-1_per_GPa": 3.7, "kinetic_energy_and_motion": "Cs 37%, O 30%, Co 25%"}, {"frequency_cm-1": 123, "symmetry": "A1", "allowed_in": "Raman and infrared", "gruneisen_parameter": 0.8, "slope_cm-1_per_GPa": 2.4, "kinetic_energy_and_motion": "Co 72%, O 22%"}, {"frequency_cm-1": 128, "symmetry": "B1", "allowed_in": "Raman and infrared", "gruneisen_parameter": 1.0, "slope_cm-1_per_GPa": 3.3, "kinetic_energy_and_motion": "O 86%; turns SiO₄ groups"}, {"frequency_cm-1": 130, "symmetry": "A2", "allowed_in": "Raman", "gruneisen_parameter": 1.0, "slope_cm-1_per_GPa": 3.6, "kinetic_energy_and_motion": "O 74%; turns SiO₄ groups"}, {"frequency_cm-1": 144, "symmetry": "B1", "allowed_in": "Raman and infrared", "gruneisen_parameter": 1.1, "slope_cm-1_per_GPa": 4.3, "kinetic_energy_and_motion": "O 87%; turns SiO₄ groups"}, {"frequency_cm-1": 152, "symmetry": "B2", "allowed_in": "Raman and infrared", "gruneisen_parameter": 0.1, "slope_cm-1_per_GPa": 0.6, "kinetic_energy_and_motion": "Co 75%, O 17%"}, {"frequency_cm-1": 163, "symmetry": "A1", "allowed_in": "Raman and infrared", "gruneisen_parameter": 1.4, "slope_cm-1_per_GPa": 5.9, "kinetic_energy_and_motion": "O 61%, Si 30%; shifts SiO₄ groups"}, {"frequency_cm-1": 169, "symmetry": "A2", "allowed_in": "Raman", "gruneisen_parameter": 0.3, "slope_cm-1_per_GPa": 1.2, "kinetic_energy_and_motion": "O 73%, Co 16%; turns SiO₄ groups"}, {"frequency_cm-1": 219, "symmetry": "B2", "allowed_in": "Raman and infrared", "gruneisen_parameter": 0.5, "slope_cm-1_per_GPa": 2.9, "kinetic_energy_and_motion": "O 67%, Si 28%; shifts SiO₄ groups"}, {"frequency_cm-1": 265, "symmetry": "A1", "allowed_in": "Raman and infrared", "gruneisen_parameter": 0.32, "slope_cm-1_per_GPa": 2.2, "kinetic_energy_and_motion": "O 55%, Co 36%"}, {"frequency_cm-1": 266, "symmetry": "A2", "allowed_in": "Raman", "gruneisen_parameter": 0.37, "slope_cm-1_per_GPa": 2.6, "kinetic_energy_and_motion": "O 79%, Co 19%"}, {"frequency_cm-1": 269, "symmetry": "B2", "allowed_in": "Raman and infrared", "gruneisen_parameter": 0.75, "slope_cm-1_per_GPa": 5.3, "kinetic_energy_and_motion": "O 47%, Co 40%"}, {"frequency_cm-1": 277, "symmetry": "B1", "allowed_in": "Raman and infrared", "gruneisen_parameter": 0.27, "slope_cm-1_per_GPa": 1.9, "kinetic_energy_and_motion": "O 71%, Co 25%"}, {"frequency_cm-1": 303, "symmetry": "A1", "allowed_in": "Raman and infrared", "gruneisen_parameter": 0.92, "slope_cm-1_per_GPa": 7.4, "kinetic_energy_and_motion": "O 77%, Co 18%; turns SiO₄ groups"}, {"frequency_cm-1": 313, "symmetry": "B2", "allowed_in": "Raman and infrared", "gruneisen_parameter": 0.68, "slope_cm-1_per_GPa": 5.7, "kinetic_energy_and_motion": "O 62%, Co 35%; turns SiO₄ groups"}, {"frequency_cm-1": 352, "symmetry": "B1", "allowed_in": "Raman and infrared", "gruneisen_parameter": 0.5, "slope_cm-1_per_GPa": 4.7, "kinetic_energy_and_motion": "O 86%; bends SiO₄ groups"}, {"frequency_cm-1": 355, "symmetry": "A2", "allowed_in": "Raman", "gruneisen_parameter": 0.59, "slope_cm-1_per_GPa": 5.5, "kinetic_energy_and_motion": "O 90%; bends SiO₄ groups"}, {"frequency_cm-1": 442, "symmetry": "B2", "allowed_in": "Raman and infrared", "gruneisen_parameter": 0.44, "slope_cm-1_per_GPa": 5.1, "kinetic_energy_and_motion": "O 78%, Si 18%; bends SiO₄ groups"}, {"frequency_cm-1": 445, "symmetry": "A1", "allowed_in": "Raman and infrared", "gruneisen_parameter": 0.58, "slope_cm-1_per_GPa": 6.9, "kinetic_energy_and_motion": "O 70%, Co 19%; bends SiO₄ groups"}, {"frequency_cm-1": 483, "symmetry": "A1", "allowed_in": "Raman and infrared", "gruneisen_parameter": 0.22, "slope_cm-1_per_GPa": 2.8, "kinetic_energy_and_motion": "O 85%; bends SiO₄ groups"}, {"frequency_cm-1": 495, "symmetry": "B2", "allowed_in": "Raman and infrared", "gruneisen_parameter": 0.28, "slope_cm-1_per_GPa": 3.7, "kinetic_energy_and_motion": "O 86%; bends SiO₄ groups"}, {"frequency_cm-1": 505, "symmetry": "B1", "allowed_in": "Raman and infrared", "gruneisen_parameter": 0.19, "slope_cm-1_per_GPa": 2.5, "kinetic_energy_and_motion": "O 55%, Si 37%; bends SiO₄ groups"}, {"frequency_cm-1": 508, "symmetry": "A2", "allowed_in": "Raman", "gruneisen_parameter": 0.18, "slope_cm-1_per_GPa": 2.4, "kinetic_energy_and_motion": "O 55%, Si 35%; bends SiO₄ groups"}, {"frequency_cm-1": 554, "symmetry": "A1", "allowed_in": "Raman and infrared", "gruneisen_parameter": 0.33, "slope_cm-1_per_GPa": 4.8, "kinetic_energy_and_motion": "O 75%, Si 24%; bends SiO₄ groups"}, {"frequency_cm-1": 556, "symmetry": "B2", "allowed_in": "Raman and infrared", "gruneisen_parameter": 0.35, "slope_cm-1_per_GPa": 5.2, "kinetic_energy_and_motion": "O 84%; bends SiO₄ groups"}, {"frequency_cm-1": 824, "symmetry": "A1", "allowed_in": "Raman and infrared", "gruneisen_parameter": 0.23, "slope_cm-1_per_GPa": 5.0, "kinetic_energy_and_motion": "O 84%, Si 16%; stretches Si–O"}, {"frequency_cm-1": 824, "symmetry": "B2", "allowed_in": "Raman and infrared", "gruneisen_parameter": 0.26, "slope_cm-1_per_GPa": 5.6, "kinetic_energy_and_motion": "O 88%; stretches Si–O"}, {"frequency_cm-1": 831, "symmetry": "A1", "allowed_in": "Raman and infrared", "gruneisen_parameter": 0.29, "slope_cm-1_per_GPa": 6.5, "kinetic_energy_and_motion": "O 56%, Si 43%; stretches Si–O antisymmetrically"}, {"frequency_cm-1": 838, "symmetry": "B2", "allowed_in": "Raman and infrared", "gruneisen_parameter": 0.24, "slope_cm-1_per_GPa": 5.3, "kinetic_energy_and_motion": "O 56%, Si 44%; stretches Si–O antisymmetrically"}, {"frequency_cm-1": 892, "symmetry": "B1", "allowed_in": "Raman and infrared", "gruneisen_parameter": 0.27, "slope_cm-1_per_GPa": 6.5, "kinetic_energy_and_motion": "O 60%, Si 39%; stretches Si–O antisymmetrically"}, {"frequency_cm-1": 894, "symmetry": "A2", "allowed_in": "Raman", "gruneisen_parameter": 0.27, "slope_cm-1_per_GPa": 6.5, "kinetic_energy_and_motion": "O 60%, Si 40%; stretches Si–O antisymmetrically"}, {"frequency_cm-1": 912, "symmetry": "A1", "allowed_in": "Raman and infrared", "gruneisen_parameter": 0.28, "slope_cm-1_per_GPa": 6.7, "kinetic_energy_and_motion": "O 70%, Si 30%; stretches Si–O antisymmetrically"}, {"frequency_cm-1": 967, "symmetry": "B2", "allowed_in": "Raman and infrared", "gruneisen_parameter": 0.22, "slope_cm-1_per_GPa": 5.7, "kinetic_energy_and_motion": "O 64%, Si 35%; stretches Si–O antisymmetrically"}], "bulk_modulus_GPa": 38, "percent_change_of_axes_for_1_percent_of_volume": {"a": 0.15, "b": 0.58, "c": 0.27}}, "structure": {"cell": {"a": 5.84, "b": 12.488, "c": 8.148}, "sites": [["Cs", "4a", 0, 0.0742, 0], ["Cs", "4a", 0, 0.4068, 0.8536], ["Co", "4a", 0, 0.2069, 0.5788], ["Si", "4a", 0, 0.3025, 0.2929], ["O", "4a", 0, 0.1731, 0.3347], ["O", "4a", 0, 0.3554, 0.479], ["O", "8b", 0.2277, 0.3408, 0.1925]], "relaxed_in": "r²SCAN+U (U = 2.3 eV on Co)", "starting_structure": "a measured one from the Crystallography Open Database"}, "ground_state": {"method": "r²SCAN+U", "program": "dft", "energy_above_hull_meV_per_atom": 0, "magnetic_order": "antiferromagnetic"}, "notes_on_the_results": {"notes": ["A separate calculation of its harmonic spectrum, by frozen waves, found no imaginary mode at its own wavevectors."]}, "run_times": {"this_property": ["r²SCAN+U relaxation in a fixed cell, 7 runs (32 atoms, 72 k-points, spin-polarised): from 79 s (2 steps) to 2.7 min (5 steps) on 16 vCPUs (AMD EPYC), summing to 15 min.", "r²SCAN+U finite-difference Γ-point phonons with their ground state, 3 runs (32 atoms, 24 k-points, spin-polarised): 15 to 41 min each on 16 vCPUs, summing to 97 min.", "Together these used 30 vCPU-hours."]}}